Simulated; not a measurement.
{"formula": "NaLaSn2Se4", "space_group": "P2/m", "property": "electric field gradients and quadrupole couplings", "method": {"name": "r²SCAN+rVV10", "program": "dft", "known_error": "In our tests on 74 crystals, 83 quadrupole couplings of various elements lay typically 10% from the measured ones, and within 25% four times in five, though small ones can be far off."}, "notes": ["The gradients are for atoms at rest. Vzz is the tensor's principal value of largest size. A coupling is the size of eQVzz/h, for the isotope's tabulated quadrupole moment Q (Stone, IAEA, INDC(NDS)-0833, 2021). A site's number counts its element's sites in the structure's order.", "Spin–orbit coupling is left out, which can move the gradients at and beside Sn. In our tests it moved some heavy elements' by next to nothing, and Bi's in Bi₂Se₃ by over half.", "The remaining notes are on the crystal's structure and ground state.", "The gap in r²SCAN+rVV10 is typically 20 to 30% too narrow, by our tests."], "caution": "Some of these results are doubtful; see the notes after them.", "values": {"sites": {"Na": {"Vzz_1e21_V_per_m2": -0.053, "asymmetry": 0.98, "isotope": "23Na", "quadrupole_coupling_size_MHz": 0.133, "highest_NQR_line_MHz": 0.076}, "La": {"Vzz_1e21_V_per_m2": -4.64, "asymmetry": 0.26, "isotope": "139La", "quadrupole_coupling_size_MHz": 23.1, "highest_NQR_line_MHz": 4.91}, "Sn1": {"Vzz_1e21_V_per_m2": -4.87, "asymmetry": 0.1}, "Sn2": {"Vzz_1e21_V_per_m2": 2.87, "asymmetry": 0.19}, "Se1": {"Vzz_1e21_V_per_m2": 2.76, "asymmetry": 0.8}, "Se2": {"Vzz_1e21_V_per_m2": 1.56, "asymmetry": 0.9}}}, "structure": {"cell": {"a": 7.253, "b": 4.283, "c": 7.509, "beta": 108.73}, "sites": [["Na", "1a", 0, 0, 0], ["La", "1e", 0.5, 0.5, 0], ["Sn", "1f", 0, 0.5, 0.5], ["Sn", "1g", 0.5, 0, 0.5], ["Se", "2m", 0.2521, 0, 0.7529], ["Se", "2n", 0.255, 0.5, 0.2504]], "relaxed_in": "r²SCAN+rVV10", "starting_structure": "a calculated one from the Alexandria database"}, "ground_state": {"method": "r²SCAN+rVV10", "program": "dft", "energy_above_hull_meV_per_atom": 74, "magnetic_order": "none"}, "notes_on_the_results": {"notes": ["Where the asymmetry is near 1, Vzz's sign and axis say little."]}, "run_times": {"this_property": ["r²SCAN+rVV10 single point with electric field gradients (8 atoms, 180 k-points): 33 s on 4 vCPUs (Intel Xeon)."]}}